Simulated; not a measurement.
{"formula": "HfTi2NbN4", "space_group": "P2/m", "property": "electric field gradients and quadrupole couplings", "method": {"name": "r²SCAN", "program": "dft", "known_error": "In our tests on 74 crystals, 83 quadrupole couplings of various elements lay typically 10% from the measured ones, and within 25% four times in five, though small ones can be far off."}, "notes": ["The gradients are for atoms at rest. Vzz is the tensor's principal value of largest size. A coupling is the size of eQVzz/h, for the isotope's tabulated quadrupole moment Q (Stone, IAEA, INDC(NDS)-0833, 2021). A site's number counts its element's sites in the structure's order.", "Spin–orbit coupling is left out, which can move the gradients at and beside Hf. In our tests it moved some heavy elements' by next to nothing, and Bi's in Bi₂Se₃ by over half."], "caution": "Some of these results are doubtful; see the notes after them.", "values": {"sites": {"Hf": {"Vzz_1e21_V_per_m2": -3.45, "asymmetry": 0.84, "isotope": "177Hf", "quadrupole_coupling_size_MHz": 281, "highest_NQR_line_MHz": 55.7}, "Ti1": {"Vzz_1e21_V_per_m2": 0.46, "asymmetry": 0.21, "isotope": "49Ti", "quadrupole_coupling_size_MHz": 2.75, "highest_NQR_line_MHz": 0.588}, "Ti2": {"Vzz_1e21_V_per_m2": 0.66, "asymmetry": 0.63, "isotope": "49Ti", "quadrupole_coupling_size_MHz": 3.94, "highest_NQR_line_MHz": 0.81}, "Nb": {"Vzz_1e21_V_per_m2": 1.0, "asymmetry": 0.52, "Vzz_axis": "along b", "isotope": "93Nb", "quadrupole_coupling_size_MHz": 7.73, "highest_NQR_line_MHz": 1.26}, "N1": {"Vzz_1e21_V_per_m2": -0.49, "asymmetry": 0.06, "isotope": "14N", "quadrupole_coupling_size_MHz": 0.243, "highest_NQR_line_MHz": 0.186}, "N2": {"Vzz_1e21_V_per_m2": 0.56, "asymmetry": 0.28, "isotope": "14N", "quadrupole_coupling_size_MHz": 0.276, "highest_NQR_line_MHz": 0.227}}}, "structure": {"cell": {"a": 5.333, "b": 3.078, "c": 5.349, "beta": 109.47}, "sites": [["Hf", "1a", 0, 0, 0], ["Ti", "1f", 0, 0.5, 0.5], ["Ti", "1g", 0.5, 0, 0.5], ["Nb", "1e", 0.5, 0.5, 0], ["N", "2m", 0.2436, 0, 0.7355], ["N", "2n", 0.252, 0.5, 0.2624]], "relaxed_in": "r²SCAN", "starting_structure": "a calculated one from the Alexandria database"}, "ground_state": {"method": "r²SCAN", "program": "dft", "energy_above_hull_meV_per_atom": 73, "magnetic_order": "none"}, "notes_on_the_results": {"notes": ["At Nb, a coarser mesh of k-points changes the gradient by 12%.", "By Löwdin's projections, Nb's d orbitals hold 3.95 electrons, and dxy + dx²−y² − (dxz + dyz)/2 − dz² is +0.01, with z along the axis of Vzz. These counts move charge from anions to cations, so they compare only between sites with like neighbours, and to about 0.03 electron. A positive imbalance makes Vzz more positive, but uneven p orbitals, which aren't counted, often outweigh it.", "At Hf, Ti1, Ti2, N1 and N2, a coarser mesh of k-points may change the gradient by up to a quarter, or by 0.04 × 10²¹ V/m² where it is small.", "Where the asymmetry is near 1, Vzz's sign and axis say little."]}, "run_times": {"this_property": ["r²SCAN single point with electric field gradients, 2 runs (8 atoms): 19 s (2,448 k-points) and 27 s (4,394 k-points) on 16 vCPUs (AMD EPYC).", "r²SCAN single point (8 atoms, 1,008 k-points): 11 s on 16 vCPUs (AMD EPYC).", "Together these used 15 vCPU-minutes."]}}